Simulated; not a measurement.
{"material": "amorphous Si₀.₉Al₀.₁N₁.₃ on Ga₂AsSb", "family": "amorphous insulators on silicon, germanium and other cubic channels", "design": {"channel": "Ga2AsSb", "host": "Si", "guest": "Al", "share": 0.1, "nitrogen": 1}, "what": "one periodic stack of amorphous Si₀.₉Al₀.₁N₁.₃ and Ga₂AsSb(001), with two interfaces", "formula": "Al8Ga48As20N112Sb20Si72", "method": "A stack is periodic, with two abrupt interfaces on Ga₂AsSb(001), and has no native oxide, interlayer, hydrogen or fixed charge. Both of the channel's faces end in Ga. The insulator has just enough extra anions to take the electrons of the faces' cut bonds. The channel is an unstrained, ordered cell of eight atoms, and not a random alloy. The insulator was melted and quenched between the faces by the learned potential PET-MAD, with every mass set to 25 u, under restraints that keep the channel whole, its back bonds free of anions, the anions apart and the film unpolarised. Then r²SCAN relaxed it for up to about eight steps at one k-point, with the channel's inner planes held, and lined up the two sides by the potentials at their atoms. The insulator's edges are medians over 6 cells of the glass alone, which PET-MAD quenched and r²SCAN relaxed. They are from PBE0 with 1/ε∞ of exact exchange, in one snapshot of PET-MAD's zero-point and 300 K vibrations. The channel's edges are HSE06's at r²SCAN's lattice, with the valence edge raised as spin–orbit coupling raises r²SCAN's. The code is our DFT code, but for the channel's lattice and spin–orbit shift and the glass's ε∞, which are VASP's.", "check_against_measurements": {"summary": "This method failed its check, against internal photoemission from one group on 12 channels and photoemission from seven groups on silicon. Between channels, a change in the insulator's conduction edge over the channel's valence edge was 0.68 eV off (root mean square), where 0.5 was allowed and predicting no change gives 0.70. A change of insulator was 0.69 eV off for electrons, against 0.64, and 0.87 for holes, against 0.92. Without silica, both were about twice as far off as predicting no change. Against internal photoemission, the conduction edges of insulators other than silica lay 0.5 eV too low on silicon, on average, and 0.5 eV too high on germanium. Barriers for holes were 0.7 eV too high on average, and Al₂O₃'s and HfO₂'s on silicon 0.9 to 2.3 eV too high. Nine of the alloy channels weren't compared, SiGe among them. The channel's gap, which the barrier for electrons subtracts, is unchecked, as are the density, the permittivity and the bonds.", "properties": {}}, "caveats": ["The potential feels no long-range field, and it sets where the ions near the interface end up, and so the interface's dipole. Melting eight pairs again in r²SCAN moved their mean barriers by up to 0.7 eV, and the standard errors leave that out.", "A stack has a gap if r²SCAN gives it over 0.3 eV at its one k-point. The others are averaged in, and the mean is unsound if they are the majority.", "By our own rule, a cell is partly crystallised if its cations' strongest Bragg peak is over half a perfect crystal's. Glassy ones have 0.15 to 0.4 of it, and some lie between.", "The hybrid's gaps of these glasses can miss those of real films by about 2 eV either way. Silica's is 9.9 eV against a measured 8.9 (Afanas'ev and Stesmans, 2000)."], "this_stack": {"electron_barrier_ev": 2.732, "hole_barrier_ev": 1.603, "r2scan_gap_at_one_k_point_ev": 0.018}, "mean_of_all_stacks": {"electron_barrier_ev": 2.517, "hole_barrier_ev": 1.819, "percent_with_a_gap": 60.0}, "partly_crystallised": false, "strongest_bragg_peak_of_the_cations": 0.172, "mean_atom_of_the_channel_faces": {"bonds_to_insulator_anions": 1.75, "bonds_to_insulator_cations": 0.25, "bonds_along_the_face": 0.0, "share_with_under_four_bonds": 0.25}, "largest_force_left_ev_angstrom": 0.039, "quench_ps": 13.8, "structure_from_learned_potential": {"lattice_angstrom": [[11.814, 0.0, 0.0], [0.0, 11.814, 0.0], [0.0, 0.0, 32.485]], "sites_fractional": [["Ga", 0.0169, 0.995, 0.4461], ["Ga", 0.2234, 0.2259, 0.4441], ["Ga", 0.9925, 0.4824, 0.4477], ["Ga", 0.2916, 0.7719, 0.4524], ["Ga", 0.5088, 0.9665, 0.461], ["Ga", 0.7858, 0.2654, 0.4655], ["Ga", 0.5851, 0.5117, 0.4689], ["Ga", 0.7505, 0.7476, 0.4535], ["As", 0.1301, 0.3754, 0.4047], ["Sb", 0.4073, 0.1351, 0.4128], ["As", 0.1412, 0.8685, 0.406], ["Sb", 0.404, 0.6112, 0.4161], ["As", 0.6542, 0.3798, 0.413], ["Sb", 0.8718, 0.1247, 0.4095], ["As", 0.6273, 0.8698, 0.4093], ["Sb", 0.8858, 0.6339, 0.4057], ["Ga", 0.0075, 0.2473, 0.3628], ["Ga", 0.2552, 0.0116, 0.3655], ["Ga", 0.0182, 0.7557, 0.3615], ["Ga", 0.2552, 0.5086, 0.3655], ["Ga", 0.5246, 0.2683, 0.3658], ["Ga", 0.7396, 0.9997, 0.3641], ["Ga", 0.5079, 0.7445, 0.3645], ["Ga", 0.7475, 0.5061, 0.3639], ["As", 0.125, 0.125, 0.3182], ["Sb", 0.375, 0.375, 0.3182], ["As", 0.125, 0.625, 0.3182], ["Sb", 0.375, 0.875, 0.3182], ["As", 0.625, 0.125, 0.3182], ["Sb", 0.875, 0.375, 0.3182], ["As", 0.625, 0.625, 0.3182], ["Sb", 0.875, 0.875, 0.3182], ["Ga", 0.0087, 0.0, 0.2727], ["Ga", 0.2413, 0.25, 0.2727], ["Ga", 0.0087, 0.5, 0.2727], ["Ga", 0.2413, 0.75, 0.2727], ["Ga", 0.5087, 0.0, 0.2727], ["Ga", 0.7413, 0.25, 0.2727], ["Ga", 0.5087, 0.5, 0.2727], ["Ga", 0.7413, 0.75, 0.2727], ["As", 0.125, 0.375, 0.2273], ["Sb", 0.375, 0.125, 0.2273], ["As", 0.125, 0.875, 0.2273], ["Sb", 0.375, 0.625, 0.2273], ["As", 0.625, 0.375, 0.2273], ["Sb", 0.875, 0.125, 0.2273], ["As", 0.625, 0.875, 0.2273], ["Sb", 0.875, 0.625, 0.2273], ["Ga", 0.0087, 0.25, 0.1818], ["Ga", 0.2413, 0.0, 0.1818], ["Ga", 0.0087, 0.75, 0.1818], ["Ga", 0.2413, 0.5, 0.1818], ["Ga", 0.5087, 0.25, 0.1818], ["Ga", 0.7413, 0.0, 0.1818], ["Ga", 0.5087, 0.75, 0.1818], ["Ga", 0.7413, 0.5, 0.1818], ["As", 0.125, 0.125, 0.1364], ["Sb", 0.375, 0.375, 0.1364], ["As", 0.125, 0.625, 0.1364], ["Sb", 0.375, 0.875, 0.1364], ["As", 0.625, 0.125, 0.1364], ["Sb", 0.875, 0.375, 0.1364], ["As", 0.625, 0.625, 0.1364], ["Sb", 0.875, 0.875, 0.1364], ["Ga", 0.0078, 0.0051, 0.0883], ["Ga", 0.2357, 0.2472, 0.0894], ["Ga", 0.9995, 0.5111, 0.0896], ["Ga", 0.2256, 0.7626, 0.0891], ["Ga", 0.5055, 0.0066, 0.0877], ["Ga", 0.7263, 0.2575, 0.0915], ["Ga", 0.5015, 0.5077, 0.0931], ["Ga", 0.7384, 0.7541, 0.0908], ["As", 0.1042, 0.375, 0.0462], ["Sb", 0.3753, 0.1395, 0.0398], ["As", 0.122, 0.887, 0.0356], ["Sb", 0.3657, 0.6315, 0.0497], ["As", 0.6008, 0.3896, 0.0437], ["Sb", 0.8638, 0.1379, 0.0489], ["As", 0.6195, 0.8662, 0.0432], ["Sb", 0.8669, 0.64, 0.0405], ["Ga", 0.9486, 0.2984, 0.9988], ["Ga", 0.3076, 0.9647, 0.993], ["Ga", 0.9664, 0.7904, 0.99], ["Ga", 0.2487, 0.4809, 0.0118], ["Ga", 0.4527, 0.3361, 0.99], ["Ga", 0.7475, 0.9923, 0.0057], ["Ga", 0.4911, 0.7367, 0.996], ["Ga", 0.7292, 0.5012, 0.9999], ["N", 0.301, 0.4004, 0.8778], ["Si", 0.4084, 0.8091, 0.9245], ["N", 0.5211, 0.4401, 0.7024], ["N", 0.3593, 0.856, 0.6571], ["N", 0.879, 0.0731, 0.8902], ["N", 0.1278, 0.8882, 0.6225], ["Si", 0.5979, 0.4368, 0.6073], ["Si", 0.596, 0.2246, 0.9105], ["N", 0.5715, 0.9782, 0.5138], ["N", 0.6275, 0.3292, 0.6414], ["Al", 0.774, 0.2718, 0.6447], ["N", 0.2948, 0.5209, 0.5376], ["N", 0.8341, 0.1633, 0.6053], ["Si", 0.4417, 0.9362, 0.843], ["N", 0.023, 0.3151, 0.691], ["N", 0.2677, 0.8409, 0.9029], ["N", 0.8977, 0.9308, 0.5825], ["N", 0.7911, 0.0174, 0.9533], ["Si", 0.8417, 0.1456, 0.9335], ["Si", 0.0944, 0.18, 0.9228], ["N", 0.4057, 0.2658, 0.6499], ["Si", 0.4765, 0.7381, 0.7951], ["Si", 0.3267, 0.6652, 0.544], ["Si", 0.5282, 0.3084, 0.677], ["N", 0.2259, 0.2224, 0.8187], ["N", 0.4882, 0.8775, 0.8881], ["N", 0.0037, 0.0814, 0.6602], ["N", 0.1172, 0.0516, 0.8962], ["N", 0.8818, 0.5049, 0.8019], ["Si", 0.0967, 0.7395, 0.7875], ["N", 0.4748, 0.2421, 0.9432], ["N", 0.9761, 0.9848, 0.503], ["N", 0.4927, 0.5139, 0.8738], ["Si", 0.876, 0.0713, 0.6863], ["Si", 0.2259, 0.0562, 0.7302], ["Si", 0.9936, 0.3744, 0.5145], ["N", 0.0912, 0.3994, 0.7653], ["Si", 0.0927, 0.2015, 0.6694], ["N", 0.6635, 0.6237, 0.7104], ["N", 0.3382, 0.0346, 0.8552], ["Al", 0.1795, 0.8136, 0.5427], ["Si", 0.6247, 0.1016, 0.5368], ["N", 0.2568, 0.7313, 0.5053], ["Si", 0.7804, 0.3942, 0.9333], ["N", 0.1104, 0.4442, 0.9235], ["Si", 0.5579, 0.6937, 0.5864], ["Si", 0.3077, 0.1135, 0.8104], ["N", 0.7212, 0.8752, 0.8878], ["Si", 0.9614, 0.6632, 0.668], ["N", 0.8026, 0.1923, 0.6917], ["N", 0.9718, 0.813, 0.7812], ["Al", 0.6472, 0.7445, 0.7522], ["Si", 0.9834, 0.3979, 0.6517], ["N", 0.2025, 0.7813, 0.753], ["N", 0.2426, 0.0106, 0.7791], ["N", 0.198, 0.9663, 0.5336], ["N", 0.2797, 0.4594, 0.8054], ["Si", 0.9133, 0.8561, 0.7353], ["N", 0.6911, 0.4691, 0.834], ["Si", 0.3478, 0.1256, 0.6623], ["Si", 0.0025, 0.0967, 0.8639], ["N", 0.37, 0.081, 0.7114], ["N", 0.5101, 0.4124, 0.5082], ["N", 0.6873, 0.6245, 0.4856], ["Si", 0.19, 0.7487, 0.874], ["Si", 0.6016, 0.3176, 0.5337], ["N", 0.6818, 0.2153, 0.5075], ["N", 0.7789, 0.9821, 0.6594], ["N", 0.2096, 0.1197, 0.6482], ["N", 0.2961, 0.2646, 0.5858], ["Si", 0.6128, 0.8899, 0.5561], ["Si", 0.9787, 0.6461, 0.5713], ["N", 0.4562, 0.4221, 0.5924], ["N", 0.0957, 0.5582, 0.5805], ["N", 0.0333, 0.5363, 0.663], ["Si", 0.9339, 0.7455, 0.8917], ["N", 0.4096, 0.6205, 0.8083], ["N", 0.4385, 0.6487, 0.6767], ["N", 0.8254, 0.7944, 0.504], ["N", 0.853, 0.4052, 0.6325], ["Si", 0.0068, 0.3775, 0.888], ["N", 0.7175, 0.3735, 0.7513], ["N", 0.5863, 0.0917, 0.8957], ["N", 0.5061, 0.8399, 0.5893], ["N", 0.6137, 0.9994, 0.74], ["N", 0.7596, 0.1215, 0.7867], ["Al", 0.8176, 0.5343, 0.8567], ["Si", 0.1452, 0.5658, 0.6305], ["N", 0.224, 0.2429, 0.9372], ["N", 0.4916, 0.6808, 0.9383], ["N", 0.844, 0.4053, 0.9806], ["Si", 0.0189, 0.4837, 0.7994], ["N", 0.1345, 0.345, 0.5332], ["N", 0.0628, 0.2937, 0.6177], ["N", 0.782, 0.8951, 0.8068], ["N", 0.9624, 0.7153, 0.6198], ["Si", 0.001, 0.8439, 0.6011], ["N", 0.9102, 0.3343, 0.5533], ["Si", 0.4279, 0.1899, 0.5947], ["Si", 0.9044, 0.0981, 0.778], ["Al", 0.4013, 0.5048, 0.7714], ["N", 0.6718, 0.7524, 0.5607], ["N", 0.564, 0.2851, 0.8628], ["N", 0.7696, 0.8131, 0.7197], ["N", 0.675, 0.4104, 0.5649], ["N", 0.1674, 0.9447, 0.7003], ["Si", 0.1926, 0.5027, 0.7645], ["N", 0.4956, 0.7677, 0.7427], ["Si", 0.2337, 0.35, 0.8353], ["N", 0.1467, 0.1761, 0.7229], ["N", 0.9841, 0.0386, 0.8156], ["Si", 0.2476, 0.3858, 0.9264], ["N", 0.9747, 0.1967, 0.9546], ["Si", 0.9257, 0.9041, 0.82], ["N", 0.0626, 0.1481, 0.5624], ["Si", 0.2503, 0.7969, 0.6294], ["Si", 0.5512, 0.5637, 0.9176], ["N", 0.1611, 0.1014, 0.4757], ["N", 0.2036, 0.692, 0.6655], ["N", 0.622, 0.7408, 0.8088], ["N", 0.0739, 0.453, 0.8481], ["N", 0.43, 0.063, 0.6228], ["Si", 0.0528, 0.2778, 0.7412], ["N", 0.0947, 0.5995, 0.7832], ["Si", 0.4576, 0.7895, 0.6929], ["N", 0.3529, 0.9246, 0.4631], ["Si", 0.1277, 0.5493, 0.8859], ["N", 0.563, 0.8768, 0.6704], ["Si", 0.7298, 0.7889, 0.8423], ["Si", 0.7771, 0.685, 0.6921], ["N", 0.6642, 0.4952, 0.9402], ["N", 0.8746, 0.4326, 0.895], ["Si", 0.1455, 0.8033, 0.7063], ["Al", 0.5418, 0.1456, 0.8393], ["Si", 0.4694, 0.9205, 0.6305], ["Si", 0.4344, 0.4855, 0.5447], ["Si", 0.3498, 0.1729, 0.942], ["N", 0.1646, 0.8089, 0.8272], ["N", 0.8216, 0.6855, 0.8636], ["N", 0.2655, 0.7404, 0.5833], ["N", 0.2918, 0.5295, 0.7289], ["N", 0.9357, 0.2316, 0.7653], ["Al", 0.7855, 0.2355, 0.7443], ["N", 0.853, 0.592, 0.5557], ["Si", 0.5738, 0.3639, 0.7467], ["Si", 0.9485, 0.2269, 0.5849], ["Si", 0.7979, 0.0224, 0.6062], ["N", 0.3318, 0.4306, 0.9677], ["Si", 0.1555, 0.4902, 0.5352], ["Si", 0.916, 0.8771, 0.5301], ["N", 0.3993, 0.8489, 0.975], ["Si", 0.6096, 0.9591, 0.8842], ["N", 0.6029, 0.5791, 0.6257], ["N", 0.945, 0.8736, 0.8695], ["N", 0.267, 0.4884, 0.6413], ["Si", 0.5604, 0.568, 0.6785], ["Si", 0.2568, 0.8705, 0.7913], ["N", 0.3906, 0.8482, 0.8084], ["N", 0.7331, 0.2535, 0.9296], ["Si", 0.6765, 0.937, 0.6952], ["N", 0.6816, 0.0102, 0.5751], ["Si", 0.7622, 0.4427, 0.7917], ["Si", 0.2588, 0.9958, 0.4887], ["Si", 0.25, 0.9897, 0.8964], ["N", 0.0455, 0.5135, 0.502], ["Si", 0.3536, 0.5389, 0.8499], ["Si", 0.1541, 0.2599, 0.5751], ["N", 0.9229, 0.3467, 0.4699], ["Si", 0.8466, 0.9337, 0.9095], ["N", 0.2545, 0.6168, 0.8761], ["N", 0.5092, 0.4049, 0.7897], ["Si", 0.4916, 0.1081, 0.7421], ["N", 0.4673, 0.6291, 0.5525], ["Si", 0.0862, 0.059, 0.5236], ["Si", 0.6855, 0.9983, 0.7897], ["Al", 0.8234, 0.4445, 0.5769], ["N", 0.0352, 0.2393, 0.8781], ["N", 0.9017, 0.8101, 0.9395], ["N", 0.4468, 0.1347, 0.7913], ["N", 0.5795, 0.9874, 0.829], ["N", 0.3148, 0.0382, 0.9402], ["N", 0.5477, 0.2343, 0.722], ["Si", 0.7598, 0.6777, 0.528], ["N", 0.5295, 0.2022, 0.5589], ["N", 0.0013, 0.7725, 0.7014], ["Si", 0.5605, 0.4146, 0.8408], ["N", 0.062, 0.6784, 0.8903], ["Si", 0.341, 0.3752, 0.6188], ["Si", 0.1235, 0.0029, 0.6548], ["N", 0.9053, 0.0013, 0.7337], ["N", 0.0241, 0.7823, 0.5508], ["Si", 0.3095, 0.5846, 0.6818]]}, "structure_after_r2scan": {"lattice_angstrom": [[11.814, 0.0, 0.0], [0.0, 11.814, 0.0], [0.0, 0.0, 32.485]], "sites_fractional": [["Ga", 0.0169, 0.9887, 0.4466], ["Ga", 0.2199, 0.2245, 0.4466], ["Ga", 0.9914, 0.4763, 0.4485], ["Ga", 0.2919, 0.7662, 0.4537], ["Ga", 0.5063, 0.9633, 0.4617], ["Ga", 0.7866, 0.257, 0.4675], ["Ga", 0.5845, 0.5043, 0.4708], ["Ga", 0.7494, 0.7421, 0.4545], ["As", 0.129, 0.3715, 0.4049], ["Sb", 0.4052, 0.1352, 0.4149], ["As", 0.1411, 0.8642, 0.4063], ["Sb", 0.4038, 0.6068, 0.4165], ["As", 0.6542, 0.3763, 0.4132], ["Sb", 0.8721, 0.1195, 0.4101], ["As", 0.6271, 0.8661, 0.4101], ["Sb", 0.8867, 0.6295, 0.4067], ["Ga", 0.0058, 0.245, 0.3634], ["Ga", 0.2543, 0.0111, 0.3667], ["Ga", 0.0157, 0.7532, 0.3618], ["Ga", 0.2537, 0.5063, 0.366], ["Ga", 0.5229, 0.2657, 0.3664], ["Ga", 0.7377, 0.9973, 0.3644], ["Ga", 0.5071, 0.7425, 0.3652], ["Ga", 0.7462, 0.5053, 0.3645], ["As", 0.125, 0.125, 0.3182], ["Sb", 0.375, 0.375, 0.3182], ["As", 0.125, 0.625, 0.3182], ["Sb", 0.375, 0.875, 0.3182], ["As", 0.625, 0.125, 0.3182], ["Sb", 0.875, 0.375, 0.3182], ["As", 0.625, 0.625, 0.3182], ["Sb", 0.875, 0.875, 0.3182], ["Ga", 0.0087, 0.0, 0.2727], ["Ga", 0.2413, 0.25, 0.2727], ["Ga", 0.0087, 0.5, 0.2727], ["Ga", 0.2413, 0.75, 0.2727], ["Ga", 0.5087, 0.0, 0.2727], ["Ga", 0.7413, 0.25, 0.2727], ["Ga", 0.5087, 0.5, 0.2727], ["Ga", 0.7413, 0.75, 0.2727], ["As", 0.125, 0.375, 0.2273], ["Sb", 0.375, 0.125, 0.2273], ["As", 0.125, 0.875, 0.2273], ["Sb", 0.375, 0.625, 0.2273], ["As", 0.625, 0.375, 0.2273], ["Sb", 0.875, 0.125, 0.2273], ["As", 0.625, 0.875, 0.2273], ["Sb", 0.875, 0.625, 0.2273], ["Ga", 0.0087, 0.25, 0.1818], ["Ga", 0.2413, 0.0, 0.1818], ["Ga", 0.0087, 0.75, 0.1818], ["Ga", 0.2413, 0.5, 0.1818], ["Ga", 0.5087, 0.25, 0.1818], ["Ga", 0.7413, 0.0, 0.1818], ["Ga", 0.5087, 0.75, 0.1818], ["Ga", 0.7413, 0.5, 0.1818], ["As", 0.125, 0.125, 0.1364], ["Sb", 0.375, 0.375, 0.1364], ["As", 0.125, 0.625, 0.1364], ["Sb", 0.375, 0.875, 0.1364], ["As", 0.625, 0.125, 0.1364], ["Sb", 0.875, 0.375, 0.1364], ["As", 0.625, 0.625, 0.1364], ["Sb", 0.875, 0.875, 0.1364], ["Ga", 0.0079, 0.0053, 0.0886], ["Ga", 0.2359, 0.2457, 0.0896], ["Ga", 0.9995, 0.5108, 0.09], ["Ga", 0.225, 0.7631, 0.0891], ["Ga", 0.5059, 0.0056, 0.0883], ["Ga", 0.725, 0.2588, 0.0915], ["Ga", 0.5022, 0.5071, 0.0937], ["Ga", 0.7392, 0.7528, 0.091], ["As", 0.1016, 0.3704, 0.0471], ["Sb", 0.3758, 0.1366, 0.0404], ["As", 0.1224, 0.8883, 0.0358], ["Sb", 0.3647, 0.628, 0.0504], ["As", 0.6009, 0.3887, 0.0439], ["Sb", 0.8618, 0.136, 0.0492], ["As", 0.6157, 0.8613, 0.0441], ["Sb", 0.8676, 0.6383, 0.0402], ["Ga", 0.9499, 0.295, 0.9995], ["Ga", 0.3099, 0.9587, 0.994], ["Ga", 0.966, 0.7909, 0.9911], ["Ga", 0.2482, 0.4755, 0.0134], ["Ga", 0.4535, 0.3344, 0.9909], ["Ga", 0.7437, 0.988, 0.0078], ["Ga", 0.4901, 0.7287, 0.9964], ["Ga", 0.7315, 0.4982, 0.9999], ["N", 0.2987, 0.3922, 0.8798], ["Si", 0.4065, 0.8009, 0.9253], ["N", 0.5225, 0.4303, 0.7031], ["N", 0.359, 0.8456, 0.6583], ["N", 0.8795, 0.0635, 0.8925], ["N", 0.1276, 0.8788, 0.6235], ["Si", 0.5975, 0.4266, 0.6085], ["Si", 0.5959, 0.2158, 0.9125], ["N", 0.5721, 0.9684, 0.5145], ["N", 0.6262, 0.3169, 0.6419], ["Al", 0.7734, 0.2618, 0.6455], ["N", 0.2946, 0.5131, 0.5386], ["N", 0.8341, 0.1544, 0.6061], ["Si", 0.4391, 0.9288, 0.8441], ["N", 0.0235, 0.3064, 0.6916], ["N", 0.2662, 0.8325, 0.904], ["N", 0.8978, 0.923, 0.5834], ["N", 0.7931, 0.0086, 0.9559], ["Si", 0.8418, 0.1369, 0.9355], ["Si", 0.0959, 0.1703, 0.9249], ["N", 0.4048, 0.2563, 0.651], ["Si", 0.474, 0.7306, 0.7964], ["Si", 0.3273, 0.6573, 0.5453], ["Si", 0.5277, 0.2989, 0.6781], ["N", 0.2208, 0.2172, 0.8201], ["N", 0.486, 0.869, 0.8889], ["N", 0.0032, 0.0721, 0.6611], ["N", 0.1179, 0.0425, 0.8981], ["N", 0.8829, 0.4908, 0.8045], ["Si", 0.0949, 0.7314, 0.7889], ["N", 0.4755, 0.2367, 0.9453], ["N", 0.9732, 0.9775, 0.5033], ["N", 0.4913, 0.5035, 0.8749], ["Si", 0.8758, 0.0621, 0.6875], ["Si", 0.225, 0.047, 0.7313], ["Si", 0.9933, 0.3673, 0.5153], ["N", 0.0918, 0.3925, 0.7653], ["Si", 0.0923, 0.192, 0.6702], ["N", 0.662, 0.6155, 0.7116], ["N", 0.336, 0.028, 0.8563], ["Al", 0.18, 0.8063, 0.5436], ["Si", 0.624, 0.0918, 0.5378], ["N", 0.2586, 0.7238, 0.5065], ["Si", 0.7803, 0.3853, 0.9342], ["N", 0.1083, 0.4354, 0.925], ["Si", 0.5581, 0.6843, 0.5881], ["Si", 0.3039, 0.1072, 0.8119], ["N", 0.7187, 0.868, 0.8892], ["Si", 0.9588, 0.6552, 0.6685], ["N", 0.8021, 0.1835, 0.6928], ["N", 0.9692, 0.8033, 0.7824], ["Al", 0.6452, 0.7335, 0.7534], ["Si", 0.9827, 0.3888, 0.6523], ["N", 0.2004, 0.7733, 0.7545], ["N", 0.2396, 0.0035, 0.7806], ["N", 0.1957, 0.9581, 0.5332], ["N", 0.279, 0.4517, 0.8072], ["Si", 0.9124, 0.8474, 0.7363], ["N", 0.6901, 0.4609, 0.8352], ["Si", 0.347, 0.1162, 0.6635], ["Si", 0.0024, 0.0851, 0.8659], ["N", 0.3687, 0.0725, 0.7127], ["N", 0.5089, 0.4037, 0.5092], ["N", 0.6879, 0.617, 0.4862], ["Si", 0.1879, 0.7403, 0.8752], ["Si", 0.5997, 0.3083, 0.5346], ["N", 0.6805, 0.2061, 0.5084], ["N", 0.7778, 0.9739, 0.6606], ["N", 0.2089, 0.1106, 0.649], ["N", 0.2954, 0.2558, 0.5867], ["Si", 0.612, 0.8804, 0.5573], ["Si", 0.9787, 0.6369, 0.572], ["N", 0.4558, 0.4122, 0.5937], ["N", 0.0957, 0.5495, 0.5816], ["N", 0.0305, 0.5279, 0.6635], ["Si", 0.9316, 0.7365, 0.8929], ["N", 0.4094, 0.6121, 0.8103], ["N", 0.4385, 0.6389, 0.6774], ["N", 0.8248, 0.7864, 0.5051], ["N", 0.8522, 0.395, 0.6329], ["Si", 0.0067, 0.3678, 0.8896], ["N", 0.7177, 0.3646, 0.7526], ["N", 0.5815, 0.0827, 0.8987], ["N", 0.5068, 0.8309, 0.5909], ["N", 0.6118, 0.9921, 0.7416], ["N", 0.7611, 0.1136, 0.7872], ["Al", 0.8167, 0.5254, 0.858], ["Si", 0.1443, 0.557, 0.6321], ["N", 0.2239, 0.2347, 0.9396], ["N", 0.4899, 0.6722, 0.9389], ["N", 0.8443, 0.3997, 0.9811], ["Si", 0.0198, 0.4735, 0.8005], ["N", 0.1344, 0.3372, 0.5336], ["N", 0.062, 0.2854, 0.6181], ["N", 0.7797, 0.888, 0.8085], ["N", 0.9623, 0.7071, 0.6203], ["Si", 0.0012, 0.8356, 0.6017], ["N", 0.9094, 0.3255, 0.5537], ["Si", 0.4271, 0.1807, 0.5959], ["Si", 0.9055, 0.0899, 0.7791], ["Al", 0.4012, 0.4963, 0.7735], ["N", 0.6709, 0.7426, 0.5616], ["N", 0.5651, 0.2757, 0.8645], ["N", 0.768, 0.8053, 0.7207], ["N", 0.6736, 0.4013, 0.5657], ["N", 0.1668, 0.936, 0.7013], ["Si", 0.1933, 0.4957, 0.7658], ["N", 0.4933, 0.7578, 0.7439], ["Si", 0.225, 0.3462, 0.8378], ["N", 0.147, 0.1679, 0.7235], ["N", 0.983, 0.0297, 0.8172], ["Si", 0.2463, 0.3776, 0.9284], ["N", 0.975, 0.1896, 0.9561], ["Si", 0.9238, 0.8951, 0.8211], ["N", 0.0619, 0.1404, 0.563], ["Si", 0.2497, 0.7873, 0.6307], ["Si", 0.55, 0.5547, 0.9183], ["N", 0.1582, 0.0956, 0.476], ["N", 0.2035, 0.6818, 0.6668], ["N", 0.6201, 0.7341, 0.8101], ["N", 0.0788, 0.4381, 0.8489], ["N", 0.4304, 0.0542, 0.6242], ["Si", 0.054, 0.2697, 0.7417], ["N", 0.0937, 0.5908, 0.7849], ["Si", 0.457, 0.7794, 0.694], ["N", 0.3516, 0.9193, 0.4627], ["Si", 0.1278, 0.5404, 0.8875], ["N", 0.5622, 0.868, 0.6721], ["Si", 0.728, 0.7811, 0.8439], ["Si", 0.7746, 0.6773, 0.6928], ["N", 0.6641, 0.4869, 0.9407], ["N", 0.8745, 0.4227, 0.8957], ["Si", 0.1447, 0.7948, 0.7077], ["Al", 0.5355, 0.1372, 0.8419], ["Si", 0.469, 0.9113, 0.6322], ["Si", 0.4337, 0.4766, 0.5462], ["Si", 0.351, 0.166, 0.9431], ["N", 0.1625, 0.8009, 0.8286], ["N", 0.8187, 0.6767, 0.865], ["N", 0.265, 0.7332, 0.5843], ["N", 0.294, 0.5219, 0.7307], ["N", 0.9368, 0.2234, 0.766], ["Al", 0.7867, 0.2273, 0.7454], ["N", 0.8528, 0.5828, 0.5565], ["Si", 0.5735, 0.355, 0.7478], ["Si", 0.9481, 0.2189, 0.5856], ["Si", 0.7977, 0.0139, 0.6073], ["N", 0.3304, 0.4259, 0.969], ["Si", 0.1552, 0.4825, 0.5362], ["Si", 0.9154, 0.8697, 0.5311], ["N", 0.3972, 0.84, 0.9759], ["Si", 0.6068, 0.9516, 0.8856], ["N", 0.6033, 0.5696, 0.6269], ["N", 0.9423, 0.8643, 0.8706], ["N", 0.266, 0.4787, 0.6428], ["Si", 0.5604, 0.5584, 0.6795], ["Si", 0.2541, 0.8631, 0.7928], ["N", 0.3884, 0.8412, 0.8093], ["N", 0.7338, 0.2445, 0.9311], ["Si", 0.6755, 0.9281, 0.6969], ["N", 0.6814, 0.0009, 0.576], ["Si", 0.7623, 0.4318, 0.7934], ["Si", 0.2567, 0.9899, 0.4886], ["Si", 0.2509, 0.9814, 0.8981], ["N", 0.0458, 0.5064, 0.5027], ["Si", 0.3524, 0.5292, 0.8516], ["Si", 0.1537, 0.2516, 0.5756], ["N", 0.9209, 0.3419, 0.4707], ["Si", 0.8445, 0.9248, 0.911], ["N", 0.2533, 0.609, 0.8774], ["N", 0.5087, 0.396, 0.7909], ["Si", 0.4898, 0.0995, 0.7437], ["N", 0.4671, 0.6198, 0.5542], ["Si", 0.0838, 0.051, 0.5241], ["Si", 0.6843, 0.9919, 0.7912], ["Al", 0.8223, 0.4348, 0.5777], ["N", 0.0357, 0.229, 0.8803], ["N", 0.901, 0.8027, 0.9405], ["N", 0.4427, 0.1281, 0.7929], ["N", 0.5775, 0.9822, 0.8306], ["N", 0.3178, 0.0311, 0.9412], ["N", 0.5456, 0.2254, 0.7233], ["Si", 0.7603, 0.6694, 0.5292], ["N", 0.5275, 0.192, 0.5594], ["N", 0.0005, 0.7642, 0.7022], ["Si", 0.5602, 0.4047, 0.842], ["N", 0.0597, 0.6682, 0.8907], ["Si", 0.3406, 0.366, 0.6201], ["Si", 0.1231, 0.9937, 0.6558], ["N", 0.9063, 0.9926, 0.7348], ["N", 0.024, 0.7742, 0.5514], ["Si", 0.3101, 0.5752, 0.6832]]}, "definitions": "The barrier for holes is the channel's valence edge less the insulator's, and that for electrons is the insulator's conduction edge less the channel's. By our own rule, the glass's valence edge passes over one filled level for every 20 anions, which in oxides usually puts it 0.2 to 0.7 eV under the highest, and with nitrogen can put it further. Its conduction edge passes over up to as many empty levels that are spread over fewer than ten atoms.", "run_times": ["r²SCAN and HSE06 on the channel's crystal in our DFT code (8 atoms): 91 s on 16 vCPUs (AMD EPYC).", "melt, quench and vibrations of the glass with PET-MAD, 6 runs (131 atoms): 1,105 to 1,220 s each on 4 vCPUs (Intel Xeon).", "r²SCAN relaxation of the glass in our DFT code, 6 runs (131 atoms): 86 to 969 s each on 16 vCPUs (AMD EPYC, Intel Xeon).", "levels of the glass in our DFT code, once with HSE06 and twice with dielectric-dependent PBE0, 6 runs (131 atoms): 149 to 343 s each on 16 vCPUs (AMD EPYC, Intel Xeon).", "melt and quench of the insulator on the channel with PET-MAD, 10 runs (280 atoms): 1,093 to 2,059 s each on 16 vCPUs (AMD EPYC).", "r²SCAN relaxation of the stack in our DFT code, 10 runs (280 atoms): 195 to 522 s each on 16 vCPUs (AMD EPYC, Intel Xeon)."]}